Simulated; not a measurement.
{"formula": "ZrNbSe4", "space_group": "P2/m", "property": "plasma frequency and Fermi velocity", "method": {"name": "r²SCAN+rVV10", "program": "The DFT code and BoltzTraP2 26.3.1", "known_error": "In our tests on 28 metals, its plasma frequencies missed the measured ones by 13% in the median and were mostly too high, most of all in the magnets Fe and FeSn, at 1.7 and 2.6 times the measured."}, "notes": ["BoltzTraP2 interpolated the bands from 399 irreducible k-points. The sums over the Fermi surface are at 300 K, without spin–orbit coupling. The plasma frequency is Drude's, unscreened. All electrons are taken to have one mean free path λ, which isn't calculated. Correlations that make electrons heavier are left out."], "structure": {"cell": {"a": 6.306, "b": 3.622, "c": 6.208, "beta": 89.84}, "sites": [["Zr", "1a", 0, 0, 0], ["Nb", "1e", 0.5, 0.5, 0], ["Se", "2m", 0.3409, 0, 0.7416], ["Se", "2n", 0.1747, 0.5, 0.2619]], "relaxed_in": "r²SCAN+rVV10", "starting_structure": "a calculated one, made by putting other elements into a structure from the Materials Project or the Crystallography Open Database and relaxing it with the learned potential PET-OMat"}, "values": {"plasma_frequency_eV": 3.2, "rms_fermi_velocity_1e5_m_per_s": 4.8, "resistivity_times_mean_free_path_1e-16_ohm_m2": 23.5, "lowest_plasma_frequency_eV": 1.17, "highest_plasma_frequency_eV": 4.06, "resistivity_times_mean_free_path_along_best_axis_1e-16_ohm_m2": 15.1, "resistivity_times_mean_free_path_along_worst_axis_1e-16_ohm_m2": 168}, "ground_state": {"method": "r²SCAN+rVV10", "program": "dft", "energy_above_hull_meV_per_atom": 59, "magnetic_order": "none"}, "notes_on_the_results": {"notes": ["The plasma frequency is 4.06 eV along b, 3.59 along a and 1.17 along c, with a root mean square of 3.20. On their own k-mesh, these sums have 0.40 states per eV and atom at the Fermi level.", "The resistivity times λ is 15.1 × 10⁻¹⁶ Ω m² along b, 18.1 along a and 168 along c, with a harmonic mean of 23.5."]}, "run_times": {"this_property": ["r²SCAN+rVV10 single point with band energies, 3 runs (6 atoms, 320 k-points): from 11 s (bands at 152 k-points) to 13 s (bands at 320 k-points) on 16 vCPUs (Intel Xeon), summing to 35 s.", "BoltzTraP2, band interpolation and Boltzmann transport, 2 runs (6 atoms, 5 bands): 3 s (152 irreducible k-points) and 3 s (399 irreducible k-points) on 4 vCPUs (AMD EPYC).", "Together these used 9.7 vCPU-minutes."]}}